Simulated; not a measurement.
{"material": "amorphous SiO₂/largely crystalline HfO₂ with an oxide layer of 50% La and 50% Na", "family": "dipole layers between amorphous silica and largely crystalline hafnia", "design": {"dopant": "Na", "codopant": "La", "share": 50}, "added_cations_1e14_per_cm2": {"La": 3.63, "Na": 3.63}, "method": "Learned potentials made this structure. NEP89 quenched the two films, and PET-MAD relaxed them, and then, with every mass set to 25 u, melted the middle of the stack at 5000 K, held it at 3200 K for 4.5 ps, cooled it to 1400 K in 9 ps and then to 100 K, and relaxed it. r²SCAN at 500 eV (PAW, Γ point, dipole correction) then relaxed it for up to 12 steps, towards 0.12 eV/Å. Atoms tagged 0 stayed where the potentials put them, and those tagged 2 moved as one body. The undoped stacks' and crystalline oxides' values were calculated beforehand in the DFT code, with the same PAW files. A threshold shift is the vacuum step of a blank, which is the same stack with a layer of HfO₂, less this stack's.", "check_against_measurements": "This method missed its check: for six elements, differences between mean shifts were 0.32 V off, where 0.25 was allowed and predicting no change gives 0.44. That supports a large change's direction, and not its size. The other quantities are unchecked. No measured shift was compared for Na.", "limits": "There is no silicon channel, gate metal or fixed charge, and the layer was put at the interface by hand. The potentials have no explicit long-range electrostatics. PET-MAD's energies favour large dipoles more than r²SCAN's do, so it probably exaggerates differences between layers. The slab's free faces can set its gap. The melt's height is fixed by an assumed volume for each oxide, which the added thickness mostly repeats.", "note": "This is one small glass. Its step scatters from glass to glass by 0.6 to 1.2 V, depending on the layer, so only the mean of many is a prediction. A state's shares are as the DFT code divides it among the atoms, and another division would give other shares.", "zero_of_the_shifts": "The blank only adds HfO₂ to HfO₂, which should shift nothing, yet its vacuum step lies 0.26 ± 0.05 V from that of the stack with no layer, for an unknown cause. So the zero of these shifts is unsure by about that much, and those from the blank were mostly more negative than the measured ones.", "threshold_shift_of_all_cells_V": {"mean": -1.167, "standard_error": 0.083, "cells": 125, "mean_from_the_stack_with_no_layer": -0.897}, "r2SCAN": {"vacuum_step_hafnia_less_silica_eV": -0.657, "slab_gap_eV": 3.814, "highest_filled_state_shares": {"O": 0.95, "Si": 0.0, "Hf": 0.04, "La": 0.0, "Na": 0.0}, "lowest_empty_state_shares": {"O": 0.41, "Si": 0.0, "Hf": 0.58, "La": 0.01, "Na": 0.0}, "threshold_shift_V": -1.023, "largest_force_left_eV_per_angstrom": 0.264, "dopants": {"La": {"effective_coordination_number": 5.74, "oxygen_bond_angstrom": 2.436, "share_of_its_oxygens_on_Si": 0.39, "share_of_its_oxygens_on_Hf": 0.61}, "Na": {"effective_coordination_number": 4.17, "oxygen_bond_angstrom": 2.378, "share_of_its_oxygens_on_Si": 0.61, "share_of_its_oxygens_on_Hf": 0.5}}, "Si_O_Si_bridges": 42, "oxygens_on_one_Si": 13, "O_O_bonds": 0}, "structure_from_the_learned_potentials": {"cell_angstrom": [10.5, 10.5, 29.0], "elements": "O O Si O O Si O Si Si O O O Si O O O O O O O O O O Si O O O O O Si Si O Si Si O O O O Si O O O O Si Si O Si Si Si O O Si Si O Si O O O Si O O O Si O Si O O Si O O O Si O O Hf O O O Hf O Hf O O O O O O Hf O O Hf O O O O O Hf O Hf O Hf O Hf O Hf Hf O Hf Hf Hf O Hf O O Hf O O Hf O Hf O Hf O O O O O O O O Hf Hf O Hf O O O O Hf O Hf O O O La O Na Na La O O O Na O La Na La O O O", "tags": "1011100100000111101111000110011001011110001000101000001011010010000110101212212112111221121111211222112222122221212121221122122111121112222112121111111111111111", "positions_angstrom": [[6.734, 6.939, 11.241], [4.267, 9.809, 8.859], [3.502, 0.969, 12.133], [5.824, 7.293, 16.646], [2.838, 2.379, 12.531], [1.011, 0.326, 6.812], [6.202, 9.382, 6.938], [7.81, 9.343, 13.031], [4.406, 6.244, 7.28], [1.91, 1.123, 5.71], [3.037, 5.492, 7.671], [6.726, 3.792, 5.251], [10.164, 8.204, 6.699], [0.996, 6.318, 10.15], [9.119, 8.937, 13.795], [2.554, 7.238, 13.653], [8.928, 4.116, 11.124], [7.624, 4.59, 7.669], [2.3, 8.699, 10.252], [7.321, 0.285, 13.562], [0.831, 2.925, 14.221], [2.979, 0.676, 10.615], [8.337, 10.475, 7.929], [10.288, 6.881, 9.24], [7.386, 8.302, 8.978], [2.013, 4.011, 9.463], [7.931, 9.272, 11.394], [5.408, 3.419, 7.532], [9.9, 5.67, 8.234], [3.322, 6.001, 13.02], [6.426, 6.846, 12.862], [10.489, 1.35, 7.517], [3.357, 1.663, 6.237], [1.803, 5.042, 10.686], [8.288, 2.269, 6.597], [1.122, 4.297, 11.983], [3.492, 1.153, 16.47], [5.902, 1.669, 17.485], [7.804, 7.947, 10.486], [9.252, 4.658, 5.747], [2.946, 2.609, 7.518], [0.332, 9.541, 6.086], [4.926, 6.322, 13.089], [2.288, 4.052, 7.846], [7.985, 3.82, 6.279], [8.599, 2.178, 9.233], [7.958, 3.041, 10.491], [4.647, 9.438, 7.318], [2.737, 9.987, 9.473], [0.233, 6.815, 6.064], [1.908, 10.267, 8.036], [6.268, 4.406, 8.522], [8.918, 1.454, 7.835], [4.84, 5.424, 5.915], [6.531, 1.583, 12.953], [10.433, 8.205, 8.313], [3.144, 5.702, 11.38], [6.562, 3.778, 9.949], [7.622, 9.087, 7.592], [9.207, 7.169, 10.418], [4.16, 0.255, 6.465], [5.475, 5.844, 8.489], [1.934, 3.497, 13.225], [4.175, 7.852, 7.071], [10.364, 5.351, 6.702], [8.543, 8.26, 6.539], [1.026, 4.237, 6.845], [4.257, 0.926, 17.917], [7.415, 6.056, 13.836], [4.233, 2.712, 5.321], [7.442, 2.085, 11.708], [5.255, 3.833, 5.936], [2.388, 4.325, 19.694], [6.69, 0.713, 23.689], [9.325, 7.621, 18.427], [6.693, 4.213, 23.699], [1.439, 0.711, 23.69], [0.265, 9.118, 17.906], [2.735, 9.454, 23.32], [0.849, 9.768, 15.308], [1.834, 6.236, 19.353], [9.46, 2.461, 21.93], [7.926, 0.983, 19.737], [5.112, 1.132, 12.295], [8.025, 9.22, 18.127], [9.132, 7.713, 23.742], [6.738, 5.96, 21.737], [9.398, 2.314, 19.525], [6.144, 4.524, 16.563], [6.735, 9.463, 21.732], [2.164, 2.368, 19.656], [0.412, 6.111, 17.971], [2.789, 8.126, 19.385], [8.084, 5.885, 18.057], [6.739, 2.47, 21.735], [4.096, 2.379, 18.845], [6.295, 2.342, 19.442], [1.487, 5.957, 21.737], [2.737, 2.457, 23.323], [6.691, 7.714, 23.691], [6.702, 9.523, 19.574], [8.483, 4.318, 15.529], [7.986, 9.46, 23.316], [4.207, 9.456, 21.93], [0.073, 0.711, 22.216], [7.988, 2.459, 23.32], [5.476, 0.624, 20.189], [7.987, 5.96, 23.322], [2.736, 5.955, 23.325], [0.072, 7.71, 22.216], [3.88, 7.707, 23.747], [7.095, 2.829, 16.165], [3.885, 4.205, 23.749], [5.012, 9.917, 18.05], [5.321, 7.707, 22.22], [9.042, 7.478, 16.316], [4.21, 5.958, 21.937], [2.668, 10.328, 15.268], [1.439, 7.707, 23.692], [0.076, 4.21, 22.22], [0.356, 0.823, 20.151], [4.395, 7.927, 17.954], [9.132, 0.708, 23.741], [9.458, 9.461, 21.924], [8.152, 7.373, 20.051], [3.88, 0.702, 23.743], [1.49, 2.467, 21.736], [5.48, 7.906, 19.758], [7.906, 3.246, 18.492], [0.327, 7.699, 20.085], [7.798, 5.368, 19.945], [5.326, 4.21, 22.224], [0.347, 5.515, 14.863], [1.371, 9.519, 19.51], [3.134, 6.305, 17.741], [4.212, 2.46, 21.936], [1.485, 9.458, 21.733], [9.135, 4.208, 23.743], [5.321, 0.708, 22.217], [9.517, 4.228, 20.242], [7.379, 6.089, 16.183], [1.442, 4.21, 23.698], [3.298, 8.737, 16.206], [9.46, 5.96, 21.933], [1.175, 7.275, 15.901], [8.87, 1.79, 16.323], [4.375, 4.475, 17.954], [4.738, 7.976, 14.757], [9.37, 4.786, 13.275], [6.467, 2.538, 14.247], [6.474, 8.401, 13.366], [2.981, 4.615, 13.803], [1.405, 8.75, 12.311], [5.965, 4.283, 20.061], [9.128, 9.976, 16.029], [4.224, 7.442, 10.205], [0.021, 3.687, 16.35], [0.61, 2.637, 18.416], [2.731, 0.446, 18.845], [3.051, 10.376, 13.269]]}, "structure_after_r2SCAN": {"cell_angstrom": [10.5, 10.5, 29.0], "elements": "O O Si O O Si O Si Si O O O Si O O O O O O O O O O Si O O O O O Si Si O Si Si O O O O Si O O O O Si Si O Si Si Si O O Si Si O Si O O O Si O O O Si O Si O O Si O O O Si O O Hf O O O Hf O Hf O O O O O O Hf O O Hf O O O O O Hf O Hf O Hf O Hf O Hf Hf O Hf Hf Hf O Hf O O Hf O O Hf O Hf O Hf O O O O O O O O Hf Hf O Hf O O O O Hf O Hf O O O La O Na Na La O O O Na O La Na La O O O", "tags": "1011100100000111101111000110011001011110001000101000001011010010000110101212212112111221121111211222112222122221212121221122122111121112222112121111111111111111", "positions_angstrom": [[6.72, 6.997, 11.136], [4.267, 9.809, 8.859], [3.654, 1.111, 11.989], [5.665, 7.469, 16.178], [3.0, 2.485, 12.528], [1.011, 0.326, 6.812], [6.202, 9.382, 6.938], [7.856, 9.43, 12.85], [4.406, 6.244, 7.28], [1.91, 1.123, 5.71], [3.037, 5.492, 7.671], [6.726, 3.792, 5.251], [10.164, 8.204, 6.699], [1.023, 6.336, 10.114], [9.212, 8.981, 13.484], [2.445, 7.385, 13.378], [9.032, 4.302, 10.809], [7.624, 4.59, 7.669], [2.252, 8.852, 10.309], [7.419, 0.379, 13.425], [0.982, 2.957, 14.241], [3.054, 0.849, 10.497], [8.337, 10.475, 7.929], [10.288, 6.881, 9.24], [7.386, 8.302, 8.978], [1.992, 3.989, 9.442], [7.883, 9.397, 11.222], [5.408, 3.419, 7.532], [9.9, 5.67, 8.234], [3.274, 6.124, 12.894], [6.374, 6.96, 12.732], [10.489, 1.35, 7.517], [3.357, 1.663, 6.237], [1.798, 5.037, 10.648], [8.288, 2.269, 6.597], [1.151, 4.255, 11.931], [3.353, 1.386, 16.19], [5.761, 1.798, 17.156], [7.829, 7.986, 10.452], [9.252, 4.658, 5.747], [2.946, 2.609, 7.518], [0.332, 9.541, 6.086], [4.851, 6.548, 12.952], [2.288, 4.052, 7.846], [7.985, 3.82, 6.279], [8.599, 2.178, 9.233], [8.033, 3.16, 10.406], [4.647, 9.438, 7.318], [2.745, 10.078, 9.472], [0.233, 6.815, 6.064], [1.908, 10.267, 8.036], [6.268, 4.406, 8.522], [8.918, 1.454, 7.835], [4.84, 5.424, 5.915], [6.627, 1.701, 12.849], [10.433, 8.205, 8.313], [3.16, 5.694, 11.28], [6.562, 3.779, 9.948], [7.622, 9.087, 7.592], [9.246, 7.233, 10.439], [4.16, 0.255, 6.465], [5.475, 5.844, 8.489], [2.019, 3.567, 13.203], [4.175, 7.852, 7.071], [10.364, 5.351, 6.702], [8.543, 8.26, 6.539], [1.026, 4.237, 6.845], [4.14, 1.071, 17.608], [7.357, 6.076, 13.608], [4.233, 2.712, 5.321], [7.673, 2.355, 11.785], [5.255, 3.833, 5.936], [2.254, 4.51, 19.234], [6.429, 0.828, 23.214], [9.144, 7.755, 18.04], [6.432, 4.328, 23.224], [1.178, 0.826, 23.215], [0.143, 9.255, 17.433], [2.474, 9.568, 22.846], [0.723, 10.048, 14.85], [1.675, 6.402, 18.924], [9.199, 2.576, 21.455], [7.693, 1.115, 19.287], [5.28, 1.287, 12.036], [7.908, 9.384, 17.73], [8.871, 7.828, 23.267], [6.477, 6.074, 21.262], [9.182, 2.312, 18.718], [6.005, 4.696, 16.19], [6.474, 9.578, 21.257], [2.036, 2.542, 19.273], [0.272, 6.268, 17.503], [2.62, 8.262, 18.949], [7.974, 6.024, 17.645], [6.478, 2.584, 21.26], [3.95, 2.56, 18.478], [6.052, 2.511, 19.128], [1.226, 6.072, 21.262], [2.476, 2.572, 22.848], [6.43, 7.829, 23.216], [6.509, 9.671, 19.122], [8.47, 4.37, 15.312], [7.725, 9.574, 22.841], [3.946, 9.57, 21.455], [-0.188, 0.826, 21.741], [7.726, 2.574, 22.845], [5.213, 0.728, 19.718], [7.726, 6.075, 22.848], [2.475, 6.07, 22.85], [-0.189, 7.825, 21.742], [3.619, 7.822, 23.273], [7.036, 3.049, 16.071], [3.624, 4.32, 23.274], [4.882, 10.04, 17.601], [5.06, 7.822, 21.745], [8.867, 7.674, 15.919], [3.948, 6.072, 21.462], [2.535, 10.632, 14.957], [1.178, 7.822, 23.218], [-0.185, 4.325, 21.745], [0.082, 0.904, 19.645], [4.225, 8.071, 17.506], [8.87, 0.822, 23.266], [9.197, 9.576, 21.449], [7.972, 7.473, 19.625], [3.618, 0.817, 23.268], [1.228, 2.582, 21.261], [5.3, 8.024, 19.278], [7.557, 3.526, 18.187], [0.14, 7.84, 19.616], [7.627, 5.436, 19.512], [5.065, 4.324, 21.749], [0.27, 5.696, 14.437], [1.208, 9.684, 19.077], [2.937, 6.473, 17.254], [3.951, 2.574, 21.461], [1.224, 9.573, 21.259], [8.874, 4.323, 23.268], [5.06, 0.822, 21.743], [9.394, 4.277, 19.68], [7.223, 6.279, 15.816], [1.181, 4.325, 23.223], [3.097, 8.999, 15.849], [9.198, 6.075, 21.458], [1.04, 7.555, 15.487], [8.868, 1.962, 16.674], [4.196, 4.638, 17.533], [4.552, 8.468, 14.281], [9.303, 4.748, 13.053], [6.47, 2.586, 14.156], [6.525, 8.507, 13.235], [2.988, 4.772, 13.749], [1.074, 8.921, 12.225], [5.681, 4.451, 19.654], [9.058, 10.149, 15.737], [4.112, 7.544, 10.213], [0.086, 4.134, 16.198], [0.625, 2.73, 17.952], [2.625, 0.578, 18.531], [3.276, 10.455, 13.082]]}, "run_times": ["melt and quench of 2 cells with the learned potential PET-MAD, 64 runs (160 atoms): 2,275 to 6,032 s each on 4 vCPUs (AMD EPYC, Intel Xeon).", "r²SCAN relaxation, 125 runs (160 atoms): 146 to 963 s each on 16 vCPUs (AMD EPYC, Intel Xeon).", "HSE06 single point, 4 runs (160 atoms): 442 to 851 s each on 16 vCPUs (AMD EPYC, Intel Xeon)."]}